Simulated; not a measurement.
{"formula": "Dy2Pd2Cd", "space_group": "P4/mbm", "property": "phonon spectrum", "method": {"name": "harmonic phonons by finite displacements in r²SCAN", "program": "Our DFT code for the forces and phonopy 4.13 for the interpolation, with our own scripts for the force constants and sums", "known_error": "In our tests on crystals that r²SCAN makes metals without moments, the entropy at 298 K was typically 2% from the measured one and at worst 13% too low (13 crystals), the highest optical frequency at Γ, without any longitudinal shift, typically 4% and at worst 14% (14), and the zone's boundary wasn't tested."}, "notes": ["The force constants are from frozen waves at 7 distinct wavevectors, on a superlattice that is at least 14 Å across.", "The electrons are smeared by 0.15 eV, which weakens any anomaly that comes from the Fermi surface.", "The sums over the modes are given whether or not the crystal survives to each temperature, and leave out anharmonicity, thermal expansion and the electrons' part.", "The sums also lack the part of the 4f electrons that are held in the core.", "The k-points can move a metal's low modes far: in our tests a denser mesh raised one by half in one metal, and made a large imaginary one real in another.", "An instability that the Fermi surface causes between the calculated wavevectors could be missed, as could a weak one to a uniform strain.", "The Debye temperature is that of a Debye spectrum with the same mean frequency, and can lie far from the usual one, which rests on the sound waves.", "The dispersion's lines are in the reciprocal axes of the conventional cell, and run from Γ up to the wave that doubles the primitive cell. A point with * is interpolated, which is least sure for the lowest branches, and can make a real mode imaginary.", "Our tests of these vibrations against measurement had no crystal with a partly filled 4f shell in the core.", "The remaining notes are on the crystal's structure and ground state.", "Dy is calculated as trivalent, with its 4f electrons held in the core, so their moment and levels are left out. Its PAW file is pslibrary's, regenerated with an added f projector that was set by agreement with VASP."], "values": {"has_imaginary_modes": false, "highest_frequency_cm-1": 159, "optical_frequencies_at_gamma_cm-1": [12, 54, 70, 70, 74, 74, 76, 76, 80, 81, 84, 87, 87, 92, 103, 107, 107, 110, 110, 117, 117, 120, 122, 122, 128, 152, 158], "frequencies_at_zone_boundary_cm-1": {"Z": [30, 41, 55, 58, 58, 61, 73, 73, 76, 77, 77, 77, 85, 85, 86, 92, 92, 94, 102, 103, 104, 104, 116, 116, 118, 132, 132, 132, 152, 159], "A": [37, 37, 61, 61, 62, 62, 72, 72, 79, 79, 83, 83, 83, 83, 86, 86, 90, 90, 103, 103, 117, 117, 118, 118, 129, 129, 130, 130, 158, 158], "X": [40, 40, 42, 42, 45, 45, 70, 70, 74, 74, 77, 77, 78, 78, 85, 85, 104, 104, 105, 105, 107, 107, 114, 114, 118, 118, 127, 127, 157, 157], "M": [41, 41, 42, 42, 56, 56, 60, 60, 78, 78, 83, 83, 85, 85, 92, 92, 92, 92, 106, 106, 110, 110, 116, 116, 116, 116, 117, 117, 159, 159], "R": [42, 42, 52, 52, 64, 64, 71, 71, 77, 77, 79, 79, 81, 81, 87, 87, 93, 93, 99, 99, 113, 113, 119, 119, 127, 127, 130, 130, 156, 156]}, "dispersion_cm-1": {"(ζ, 0, 0)": {"ζ = 0": [0, 0, 0, 12, 54, 70, 70, 74, 74, 76, 76, 80, 81, 84, 87, 87, 92, 103, 107, 107, 110, 110, 117, 117, 120, 122, 122, 128, 152, 158], "ζ = 1/4*": [21, 21, 26, 37, 52, 61, 61, 70, 73, 76, 77, 79, 82, 82, 88, 91, 94, 102, 106, 107, 109, 113, 114, 116, 117, 120, 123, 129, 154, 158], "ζ = 1/2": [40, 40, 42, 42, 45, 45, 70, 70, 74, 74, 77, 77, 78, 78, 85, 85, 104, 104, 105, 105, 107, 107, 114, 114, 118, 118, 127, 127, 157, 157]}, "(ζ, ζ, 0)": {"ζ = 0": [0, 0, 0, 12, 54, 70, 70, 74, 74, 76, 76, 80, 81, 84, 87, 87, 92, 103, 107, 107, 110, 110, 117, 117, 120, 122, 122, 128, 152, 158], "ζ = 1/4*": [25, 30, 33, 51, 53, 56, 63, 65, 67, 76, 77, 79, 83, 87, 89, 90, 95, 101, 103, 110, 110, 111, 114, 114, 115, 119, 120, 128, 156, 158], "ζ = 1/2": [41, 41, 42, 42, 56, 56, 60, 60, 78, 78, 83, 83, 85, 85, 92, 92, 92, 92, 106, 106, 110, 110, 116, 116, 116, 116, 117, 117, 159, 159]}, "(0, 0, ζ)": {"ζ = 0": [0, 0, 0, 12, 54, 70, 70, 74, 74, 76, 76, 80, 81, 84, 87, 87, 92, 103, 107, 107, 110, 110, 117, 117, 120, 122, 122, 128, 152, 158], "ζ = 1/4*": [43, 43, 53, 58, 62, 63, 63, 64, 74, 78, 78, 81, 81, 86, 86, 89, 92, 94, 103, 103, 106, 106, 119, 119, 124, 124, 125, 132, 155, 157], "ζ = 1/2": [30, 41, 55, 58, 58, 61, 73, 73, 76, 77, 77, 77, 85, 85, 86, 92, 92, 94, 102, 103, 104, 104, 116, 116, 118, 132, 132, 132, 152, 159]}}, "density_of_states": {"bin_width_cm-1": 10, "percent_of_modes": [0, 0, 1, 2, 6, 7, 10, 13, 13, 10, 10, 11, 10, 1, 0, 7]}, "mean_frequency_cm-1": 92, "mean_frequency_by_element_cm-1": {"Dy": 89, "Pd": 98, "Cd": 84}, "debye_temperature_of_the_mean_frequency_K": 176, "widest_gap_cm-1": 20, "branch_groups": [{"branches": 28, "range_cm-1": [0, 132], "kinetic_energy_percent": {"Dy": 42, "Pd": 37, "Cd": 21}}, {"branches": 2, "range_cm-1": [152, 159], "kinetic_energy_percent": {"Pd": 87, "Dy": 12}}], "zero_point_energy_meV_per_atom": 17.1, "vibrational_free_energy_meV_per_atom": {"50 K": 16, "100 K": 8, "200 K": -24, "298 K": -67, "600 K": -244, "1000 K": -540}, "vibrational_entropy_J_per_K_mol_atoms": {"50 K": 8.7, "100 K": 21.5, "200 K": 37.4, "298 K": 47.1, "600 K": 64.4, "1000 K": 77.1}, "isochoric_heat_capacity_J_per_K_mol_atoms": {"50 K": 14.5, "100 K": 21.4, "200 K": 24.0, "298 K": 24.5, "600 K": 24.8, "1000 K": 24.9}, "isochoric_specific_heat_at_298_K_J_per_g_K": 0.188, "mean_on_site_force_constant_N_per_m": {"Dy": 85, "Pd": 68, "Cd": 50}, "rms_displacement_along_one_axis_at_298_K_Å": {"Dy": 0.097, "Pd": 0.107, "Cd": 0.115}, "rms_displacement_along_one_axis_at_0_K_Å": {"Dy": 0.037, "Pd": 0.043, "Cd": 0.045}, "rms_displacement_by_axis_at_298_K_Å": {"Dy": {"c": 0.086, "perpendicular to c": 0.102}, "Pd": {"c": 0.111, "perpendicular to c": 0.106}, "Cd": {"c": 0.14, "perpendicular to c": 0.1}}}, "structure": {"cell": {"a": 7.652, "c": 3.695}, "sites": [["Dy", "4g", 0.1724, 0.6724, 0], ["Pd", "4h", 0.3711, 0.8711, 0.5], ["Cd", "2b", 0, 0, 0.5]], "relaxed_in": "r²SCAN", "starting_structure": "a calculated one from the Materials Project"}, "ground_state": {"method": "r²SCAN", "program": "our DFT code", "energy_above_hull_meV_per_atom": 0, "magnetic_order_without_4f_moments": "none"}, "notes_on_the_results": {"notes": ["The zone's boundary is listed only where a wave doubles the cell. The softest mode there has 59% of its kinetic energy on Pd and 41% on Dy. Pd moves furthest."]}, "run_times": {"this_property": ["Our DFT code, r²SCAN single point (10 atoms, 512 k-points): 47 s on 4 vCPUs (Intel Xeon).", "Our DFT code, r²SCAN single point, 33 runs: from 21 s (10 atoms, 512 k-points) to 18 min (40 atoms, 128 k-points) on 16 vCPUs, summing to 2.3 h.", "phonopy, phonon spectrum and thermal properties from given force constants (10 atoms): 1 s on 4 vCPUs (Intel Xeon).", "phonopy, phonon density of states from given force constants (10 atoms): 1 s on 4 vCPUs (Intel Xeon).", "phonopy, phonon dispersion from given force constants (10 atoms): 1 s on 4 vCPUs (Intel Xeon).", "Together these used 37 vCPU-hours."]}}